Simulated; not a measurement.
{"material": "W(110) on MoSi₂(110) (molybdenum disilicide structure)", "family": "metal films on silicides and a germanide", "design": {"metal": "W(110)", "substrate": "MoSi2(110)"}, "interface": "W(110) on MoSi₂(110) (molybdenum disilicide structure)", "metal_structure": "bcc", "model": "A clean film on a clean face, at 0 K. It is strained to a common cell with at least six of its atoms to a layer, and never to a smaller one or a multiple of that, even where the two lattices match, so it usually meets the face at many different sites. The work of adhesion is the work to part them, or twice the metal's surface energy if that is less. The contact angle follows from it by the Young–Dupré equation.", "method": "r²SCAN+rVV10 with PAW at 450 eV, in the DFT code. The learned potential PET-MAD searched for the face's reconstruction and the film's placing, and DFT relaxed the lowest that it found, with the ceramic's lower half held and the film's outer layers rigid. There is no dipole correction. Each material's crystal and surface energy, and an insulator's band edges, were calculated once beforehand, and aren't among this design's timed runs.", "check_against_measurements": {"summary": "No measurement of wetting was found for these crystals, so the values are unchecked. On insulating oxides and halides, the same method's changes were 0.73 J/m² off, against 0.84 for predicting none.", "properties": {}}, "work_of_adhesion_J_per_m2": 5.08, "work_to_part_J_per_m2": 5.08, "work_to_part_before_sides_relax_J_per_m2": 5.26, "work_to_part_by_PET_MAD_J_per_m2": 4.46, "given_back_as_sides_relax_J_per_m2": {"film": 0.1, "ceramic": 0.08}, "contact_angle_degrees": 73, "metal_surface_energy_J_per_m2": 3.91, "ceramic_surface_energy_mean_of_both_faces_J_per_m2": 2.56, "first_layer_above_highest_ceramic_atom_angstrom": 2.25, "first_layer_to_nearest_ceramic_atom": {"W–Mo": {"least_angstrom": 2.71, "mean_angstrom": 2.87, "film_atoms": 10, "film_atoms_near_the_least": 8, "near_means_within_angstrom": 0.35}, "W–Si": {"least_angstrom": 2.58, "mean_angstrom": 2.65, "film_atoms": 10, "film_atoms_near_the_least": 10, "near_means_within_angstrom": 0.35}}, "in_the_top_angstrom_of_a_cell_of_the_bare_face": "2 Si and 1 Mo", "area_angstrom2": 70.6, "film_principal_strains": [0.0094, -0.0099], "angle_as_laid_between_film_shortest_in_plane_bond_and_face_shortest_repeat_degrees": 25.2, "k_mesh": [6, 2, 1], "crystals": ["MoSi₂ is indexed in I4/mmm, with a = 3.197 Å, c = 7.811 Å, as DFT relaxed it. It started from the Crystallography Open Database's entry 1010282, which PET-MAD relaxed first."], "structure_relaxed_by_PET_MAD": {"cell_angstrom": [[4.513, 0.0, 0.0], [-0.033, 15.651, 0.0], [0.0, 0.0, 26.771]], "elements": ["Mo", "Mo", "Mo", "Mo", "Si", "Si", "Si", "Si", "Si", "Si", "Si", "Si", "Mo", "Mo", "Mo", "Mo", "Si", "Si", "Si", "Si", "Si", "Si", "Si", "Si", "Mo", "Mo", "Mo", "Mo", "Si", "Si", "Si", "Si", "Si", "Si", "Si", "Si", "Mo", "Mo", "Mo", "Mo", "Si", "Si", "Si", "Si", "Si", "Si", "Si", "Si", "W", "W", "W", "W", "W", "W", "W", "W", "W", "W", "W", "W", "W", "W", "W", "W", "W", "W", "W", "W", "W", "W", "W", "W", "W", "W", "W", "W", "W", "W", "W", "W", "W", "W", "W", "W", "W", "W", "W", "W"], "positions_angstrom": [[3.366, 9.782, 5.577], [1.101, 13.694, 5.577], [3.382, 1.956, 5.577], [1.118, 5.869, 5.577], [1.121, 11.095, 5.5], [3.369, 15.008, 5.5], [1.137, 3.269, 5.5], [3.385, 7.182, 5.5], [1.095, 8.47, 5.5], [3.344, 12.383, 5.5], [1.112, 0.644, 5.5], [3.36, 4.557, 5.5], [-0.016, 7.826, 7.746], [2.232, 11.738, 7.746], [0.0, 0.0, 7.746], [2.248, 3.913, 7.746], [2.25, 9.137, 7.746], [-0.014, 13.05, 7.746], [2.266, 1.312, 7.746], [0.002, 5.224, 7.746], [4.478, 10.427, 7.746], [2.213, 14.339, 7.746], [4.494, 2.601, 7.746], [2.23, 6.514, 7.746], [3.381, 9.768, 10.007], [1.123, 13.691, 10.029], [3.364, 1.956, 10.024], [1.082, 5.889, 10.024], [1.14, 11.085, 9.986], [3.371, 15.001, 10.014], [1.089, 3.266, 9.988], [3.36, 7.182, 10.002], [1.1, 8.47, 9.996], [3.395, 12.391, 9.99], [1.124, 0.648, 10.01], [3.339, 4.573, 10.001], [-0.045, 7.842, 12.228], [2.324, 11.703, 12.155], [-0.011, 15.643, 12.228], [2.152, 3.936, 12.159], [2.264, 9.152, 12.268], [0.113, 12.998, 12.317], [2.251, 1.281, 12.274], [-0.13, 5.234, 12.336], [4.573, 10.418, 12.276], [2.281, 14.353, 12.308], [4.408, 2.664, 12.275], [2.158, 6.515, 12.308], [3.349, 10.003, 14.493], [5.581, 11.612, 14.558], [3.303, 13.215, 14.514], [5.585, 14.718, 14.634], [3.344, 16.313, 14.621], [5.636, 17.823, 14.458], [3.392, 19.422, 14.562], [5.664, 21.014, 14.558], [3.386, 22.528, 14.628], [5.642, 8.479, 14.617], [3.384, 8.463, 16.809], [5.624, 10.038, 16.791], [3.349, 11.606, 16.783], [5.604, 13.161, 16.796], [3.35, 14.736, 16.821], [5.608, 16.294, 16.813], [3.363, 17.866, 16.789], [5.63, 19.424, 16.786], [3.369, 20.984, 16.808], [5.618, 22.562, 16.82], [3.373, 10.036, 19.036], [5.626, 11.601, 19.036], [3.366, 13.166, 19.036], [5.619, 14.731, 19.036], [3.36, 16.296, 19.036], [5.612, 17.861, 19.036], [3.353, 19.426, 19.036], [5.606, 20.992, 19.036], [3.346, 22.557, 19.036], [5.632, 8.471, 19.036], [3.376, 8.47, 21.271], [5.629, 10.036, 21.271], [3.369, 11.601, 21.271], [5.622, 13.166, 21.271], [3.363, 14.731, 21.271], [5.616, 16.296, 21.271], [3.356, 17.861, 21.271], [5.609, 19.426, 21.271], [3.35, 20.991, 21.271], [5.603, 22.557, 21.271]]}, "structure_relaxed_by_DFT": {"cell_angstrom": [[4.513, 0.0, 0.0], [-0.033, 15.651, 0.0], [0.0, 0.0, 26.771]], "elements": ["Mo", "Mo", "Mo", "Mo", "Si", "Si", "Si", "Si", "Si", "Si", "Si", "Si", "Mo", "Mo", "Mo", "Mo", "Si", "Si", "Si", "Si", "Si", "Si", "Si", "Si", "Mo", "Mo", "Mo", "Mo", "Si", "Si", "Si", "Si", "Si", "Si", "Si", "Si", "Mo", "Mo", "Mo", "Mo", "Si", "Si", "Si", "Si", "Si", "Si", "Si", "Si", "W", "W", "W", "W", "W", "W", "W", "W", "W", "W", "W", "W", "W", "W", "W", "W", "W", "W", "W", "W", "W", "W", "W", "W", "W", "W", "W", "W", "W", "W", "W", "W", "W", "W", "W", "W", "W", "W", "W", "W"], "positions_angstrom": [[3.366, 9.782, 5.577], [1.101, 13.694, 5.577], [3.382, 1.956, 5.577], [1.118, 5.869, 5.577], [1.121, 11.095, 5.5], [3.369, 15.008, 5.5], [1.137, 3.269, 5.5], [3.385, 7.182, 5.5], [1.095, 8.47, 5.5], [3.344, 12.383, 5.5], [1.112, 0.644, 5.5], [3.36, 4.557, 5.5], [-0.016, 7.826, 7.746], [2.232, 11.738, 7.746], [0.0, 0.0, 7.746], [2.248, 3.913, 7.746], [2.25, 9.137, 7.746], [-0.014, 13.05, 7.746], [2.266, 1.312, 7.746], [0.002, 5.224, 7.746], [4.478, 10.427, 7.746], [2.213, 14.339, 7.746], [4.494, 2.601, 7.746], [2.23, 6.514, 7.746], [3.372, 9.776, 9.996], [1.114, 13.7, 10.021], [3.376, 1.954, 10.019], [1.097, 5.883, 10.007], [1.126, 11.092, 9.996], [3.368, 15.004, 10.021], [1.096, 3.272, 9.998], [3.358, 7.177, 10.01], [1.1, 8.475, 10.005], [3.387, 12.386, 10.002], [1.129, 0.646, 10.014], [3.351, 4.568, 10.007], [-0.053, 7.847, 12.233], [2.321, 11.707, 12.163], [0.002, 15.647, 12.224], [2.159, 3.945, 12.162], [2.236, 9.159, 12.278], [0.099, 12.988, 12.321], [2.267, 1.289, 12.29], [-0.123, 5.23, 12.331], [4.577, 10.426, 12.28], [2.281, 14.36, 12.333], [4.415, 2.676, 12.285], [2.17, 6.526, 12.337], [3.354, 10.014, 14.52], [5.593, 11.602, 14.57], [3.305, 13.191, 14.549], [5.582, 14.719, 14.657], [3.347, 16.294, 14.635], [5.626, 17.836, 14.488], [3.371, 19.418, 14.574], [5.654, 21.001, 14.579], [3.383, 22.524, 14.663], [5.65, 8.47, 14.634], [3.388, 8.464, 16.822], [5.623, 10.033, 16.806], [3.345, 11.601, 16.792], [5.602, 13.156, 16.818], [3.349, 14.725, 16.826], [5.6, 16.297, 16.82], [3.357, 17.86, 16.804], [5.627, 19.415, 16.798], [3.365, 20.982, 16.823], [5.614, 22.553, 16.831], [3.371, 10.032, 19.05], [5.624, 11.597, 19.05], [3.364, 13.162, 19.05], [5.617, 14.727, 19.05], [3.358, 16.292, 19.05], [5.61, 17.857, 19.05], [3.351, 19.422, 19.05], [5.604, 20.987, 19.05], [3.344, 22.552, 19.05], [5.63, 8.466, 19.05], [3.374, 8.466, 21.285], [5.627, 10.032, 21.285], [3.367, 11.597, 21.285], [5.62, 13.162, 21.285], [3.361, 14.727, 21.285], [5.614, 16.292, 21.285], [3.354, 17.857, 21.285], [5.607, 19.422, 21.285], [3.348, 20.987, 21.285], [5.601, 22.552, 21.285]]}, "run_times": ["search of a film's placings with PET-MAD (88 atoms): 40 s on 16 vCPUs (AMD EPYC).", "r²SCAN+rVV10 relaxation of a slab, 5 runs (40 to 88 atoms): 58 to 227 s each on 16 vCPUs (Intel Xeon)."]}